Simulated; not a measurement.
{"formula": "Ba3Hf2TiO9", "space_group": "P-3m1", "property": "Bader charges", "method": {"name": "r²SCAN, with Bader's analysis of the density", "program": "our DFT code", "known_error": "In our tests on over 100 crystals, our DFT code's and VASP's mean charges of an element differed by 0.01 e in the median, and by about 0.3 e at most, in perchlorates, where our DFT code's match a calculation with all the electrons."}, "notes": ["A Bader charge is not an oxidation state: in a salt it's usually smaller, and in an alloy it also counts how the atoms share the space.", "Our own script averages the atoms' charges, and gives any maximum of the density on a bond between two like atoms of a non-metal or metalloid to those atoms.", "The values leave out spin–orbit coupling.", "The remaining notes are on the crystal's structure and ground state.", "In a wide-gap oxide of Ti, V, Nb, Ta, Mo or W, the gap in r²SCAN is typically 0 to 15% below the measured edge of absorption, by our tests."], "structure": {"cell": {"a": 5.816, "c": 7.128}, "sites": [["Ba", "1a", 0, 0, 0], ["Ba", "2d", "1/3", "2/3", 0.3363], ["Hf", "2d", "1/3", "2/3", 0.8284], ["Ti", "1b", 0, 0, 0.5], ["O", "3e", 0.5, 0, 0], ["O", "6i", 0.162, 0.838, 0.6606]], "relaxed_in": "r²SCAN", "starting_structure": "a calculated one from the Alexandria database"}, "values": {"mean_charges_e": {"Ba": 1.57, "Hf": 2.67, "Ti": 2.35, "O": -1.38}, "mean_basin_volumes_Å3": {"Ba": 21.5, "Hf": 9.8, "Ti": 7.0, "O": 13.1}}, "ground_state": {"method": "r²SCAN", "program": "our DFT code", "energy_above_hull_meV_per_atom": 5, "magnetic_order": "none"}, "run_times": {"this_property": ["Our DFT code, r²SCAN single point with Bader charges (15 atoms, 243 k-points): 22 s on 4 vCPUs (AMD EPYC)."]}}